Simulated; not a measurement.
{"formula": "CaFe6Ga6", "space_group": "Immm", "property": "Bader charges", "method": {"name": "r²SCAN, with Bader's analysis of the density", "program": "our DFT code", "known_error": "In our tests on over 100 crystals, our DFT code's and VASP's mean charges of an element differed by 0.01 e in the median, and by about 0.3 e at most, in perchlorates, where our DFT code's match a calculation with all the electrons."}, "notes": ["Sites are numbered by element in the order of the structure's list, and are given only where an element's atoms differ by 0.05 e or more.", "A Bader charge is not an oxidation state: in a salt it's usually smaller, and in an alloy it also counts how the atoms share the space.", "Our own script averages the atoms' charges, and gives any maximum of the density on a bond between two like atoms of a non-metal or metalloid to those atoms.", "Electrons between the atoms, as in an electride, count as an atom's unless the density has a maximum there.", "The remaining notes are on the crystal's structure and ground state.", "r²SCAN puts the magnetic metals Cr, Fe and Co too low in energy beside many of their compounds, so one that has been made can seem unstable, most of all where that element is among its competing phases.", "r²SCAN can give a metal moments that are too large, or that the real one lacks, and can choose the wrong order."], "caution": "The crystal's structure or ground state is in some doubt; see the notes after the results.", "values": {"mean_charges_e": {"Ca": 1.3, "Fe": -0.07, "Ga": -0.15}, "charges_of_unlike_sites_e": {"Ga1": -0.12, "Ga2": -0.09, "Ga3": -0.25}, "mean_basin_volumes_Å3": {"Ca": 12.1, "Fe": 13.1, "Ga": 16.2}}, "structure": {"cell": {"a": 5.047, "b": 8.564, "c": 8.669}, "sites": [["Ca", "2a", 0, 0, 0], ["Fe", "4h", 0, 0.2532, 0.5], ["Fe", "8k", 0.25, 0.25, 0.25], ["Ga", "4g", 0, 0.3265, 0], ["Ga", "4i", 0, 0, 0.3432], ["Ga", "4j", 0.5, 0, 0.1833]], "relaxed_in": "r²SCAN", "starting_structure": "a calculated one from the Alexandria database"}, "ground_state": {"method": "r²SCAN", "program": "our DFT code", "energy_above_hull_meV_per_atom": 43, "magnetic_order": "antiferromagnetic", "kind_of_order_is_decided_in_this_method": false}, "notes_on_the_results": {"notes": ["The remaining notes are on the crystal's structure and ground state.", "The magnetic order is undecided, since the lowest states are too close to rank with confidence."]}, "run_times": {"this_property": ["Our DFT code, r²SCAN single point with Bader charges (26 atoms, 250 k-points, spin-polarised): 83 s on 16 vCPUs (AMD EPYC)."]}}